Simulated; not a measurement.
{"formula": "RbPb2Cl5", "space_group": "P2_1/c", "property": "an insulator's band gap by Slater's half-occupation idea, a semilocal stand-in for GW", "method": {"name": "the DFT-1/2 method, starting from the crystal as relaxed in r²SCAN+rVV10", "program": "VASP 6.6.1; Quantum ESPRESSO 7.5 for the free atoms' tabulated potentials", "run_in": "PBEsol-1/2", "in_general": "Ferreira, Marques and Teles's method (2008) adds to PBEsol the change in an atom's potential on losing half an electron, cut off to give the widest gap. It is self-consistent, without spin–orbit coupling. Against Tran and Blaha's measured gaps (2017), ours average 0.3 eV too wide for 32 semiconductors (at worst 1.0), and too narrow for five wide-gap oxides (0.5), seven wide-gap halides (1.0), and copper(I) oxide and halides (0.9). Quantum ESPRESSO's atomic code gives that change in the potential, and VASP the levels. Our own scripts trim the change, add it to the PAW data, choose the shells and radii, and find the band edges.", "caveats": ["Its base functional and its rule for d shells were kept here partly because the alternatives overshot measured gaps further, and this crystal may have been among those compared."]}, "structure": {"cell": {"a": 8.969, "b": 7.933, "c": 12.452, "beta": 90.12}, "sites": [["Rb", "4e", 0.0097, 0.0602, 0.3322], ["Pb", "4e", 0.2485, 0.566, 0.4935], ["Pb", "4e", 0.4941, -0.0138, 0.6748], ["Cl", "4e", 0.0414, 0.1808, 0.0753], ["Cl", "4e", 0.2768, 0.152, 0.8102], ["Cl", "4e", 0.2712, 0.6859, 0.7212], ["Cl", "4e", 0.2825, 0.5418, 0.9985], ["Cl", "4e", 0.4569, 0.1676, 0.0966]], "relaxed_in": "r²SCAN+rVV10", "starting_structure": "a guess, made by putting other elements into another crystal's structure, and relaxing or resizing it with learned potentials"}, "values": {"band_gap_in_PBEsol-1/2_in_eV": 5.26, "excess_of_the_least_direct_gap_over_the_band_gap_in_PBEsol-1/2_in_eV": 0.1}, "notes_on_the_results": {"notes": ["Band gap in PBEsol-1/2, by VASP, on the structure that r²SCAN+rVV10 gave: 5.26 eV, indirect, from Γ to a point near k = (0.1, 0.38, 0.29). The least direct gap is 5.36 eV, at a point near k = (0.1, 0.3, 0.2). Here k is in the reciprocal axes of the conventional cell.", "In plain PBEsol, the valence top's projection on the atoms' orbitals is 75% Cl p and 24% Pb s. Pb 6s held at least a quarter of the top at a later stage, once another shell had been corrected. Half an electron was taken from each of Cl 3p and Pb 6s.", "The radii were scanned on a coarser k-mesh, where plain PBEsol gives a gap of 3.50 eV. Each shell was scanned with the other kept shells corrected. With Cl 3p's potential cut off at 1.55, 1.81 and 2.12 Å, the gap is 5.11, 5.26 and 5.06 eV, against 3.66 without it, so 1.79 Å was taken, at the peak of a curve through those. With Pb 6s's potential cut off at 0.93, 1.09 and 1.27 Å, the gap is 5.22, 5.27 and 5.22 eV, against 5.05 without it, so 1.08 Å was taken, at the peak of a curve through those.", "With the correction, the projection is 68% Cl p and 32% Pb s at the valence top, and 72% Pb p and 11% Cl s at the conduction bottom. Spin–orbit coupling, which is left out, would lower a bottom of Pb p and narrow the gap.", "Band gap in r²SCAN+rVV10 itself, by our DFT code in the ground state: 4.02 eV, indirect, from Γ to a point near k = (0.05, 0.42, 0.36)."]}, "run_times": {"this_calculation": ["VASP, PBEsol-1/2 ground state and band-edge search, with the coarser runs that choose the correction (32 atoms, 12 k-points): 74 min on 16 vCPUs (Intel Xeon)."]}}